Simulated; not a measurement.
{"film": "amorphous InGaZnO₄ (cooled at 270 K/ps)", "defect": "one added H", "method": "Plane-wave PAW DFT in VASP 6.6.1, with the potentials In_d, Ga_d_GW, Zn, O and H, at 450 eV, in a periodic amorphous cell of about 72 metal atoms, made self-consistent at the one k-point (¼, ¼, ¼). Each run begins with a rough one in PBEsol, which in a charged cell gives a BRMIX warning, as it starts from neutral atoms. Every run is a single point at a structure that r²SCAN relaxed in our DFT code, in a cell that a learned potential had quenched. A defect's structure is a minimum from a search about one site. It needn't be the lowest there, nor its charge the stable one. The cell has one defect for about 100 O, and a uniform background cancels any charge. Its O are matched to the perfect film's by the least movement, which also names any vacant site, and a distance from the defect is from the nearest of that site and its H. r²SCAN and LAK are meta-GGAs, and HSE06 is a screened hybrid. A shift is a core electron's binding energy, as XPS sees it, less its element's mean in the perfect cell. An initial-state shift has no hole, and is that of the depth of r²SCAN's 1s level, for the metals too. A shift with the hole comes from the cost in total energy of taking an electron from one atom's O 1s, In 3d, Ga 2p or Zn 2p shell and out of the cell, while the valence electrons relax, without spin, and the atoms and the other core electrons are held. That cost less the 1s level's depth is set against its mean over eight O, or two atoms of that metal, drawn at random from the perfect cell, and the difference is added to the initial-state shift. A defect's cell is aligned with the perfect one on the levels of the half of the atoms that lie furthest from the defect. The atoms described are any hydroxyl's O, the nearest metal to any H on metal and, where electrons are trapped, the nearby metal or pair of metals whose spheres gain most s electrons in r²SCAN. Beside an H, those must also match the metals that hold the electrons in our DFT code. If that leaves no O or no metal, the most changed one is added, which is that within 4 Å whose 1s level the defect moves most, up or down. In, Ga and Zn count as bonded to O within 2.65, 2.35 and 2.5 Å, and to H within 2.45, 2.2 and 2.25, and H to O within 1.3.", "film's_making": "The film is modelled by 8 cubic, periodic and stoichiometric cells of 168 atoms, with no surface and no hydrogen of their own. A learned potential cooled each from a melt, at 270 K/ps from 1,900 to 700 K, at no pressure. r²SCAN relaxed the cells to zero pressure, though a cube keeps a shear stress of about 1 GPa, and aged them: it put a vacancy (neutral, and +2) or a proton at each O, or a hydride beside each metal atom, relaxed, undid that and relaxed again, and kept any form that was over 0.04 eV lower with no O–O or metal–metal bond. A wider search can still find lower ones. A sputtered or ALD film isn't made so, and its structure may differ.", "known_errors": "An initial-state shift can have the wrong sign beside a defect: in our first 450 or so defects, r²SCAN's hole added 0.4 to 1.0 eV at a hydroxyl, and took 0.3 to 1.0 eV from a metal with trapped electrons, 0.2 ± 0.1 from a hydride's metal and 0.1 ± 0.2 from an O beside a vacancy. Beside a charged defect that was alone, with no free carriers, the shifts would be roughly 0.2 eV higher for each positive charge and lower for each negative one, which can be 100% of them, and that isn't added. The few drawn atoms leave the zero of the shifts with a hole unsure by about 0.04 eV, or 8% of a shift of 0.5 eV. In five defects' cells, a cutoff of 600 eV or four k-points moved r²SCAN's shifts by at most 0.01 eV, or 2% of their mean size. Between gases, such shifts were within about 5% of those of PySCF with all electrons, though each metal had only two or three gases. No larger cell was tried, and no second code has repeated a film.", "lab_check": "Against hydroxyls' measured O 1s shifts in eight crystalline hydroxides and oxyhydroxides, r²SCAN's were 14% (0.16 eV) off on average, mostly too small, which passes our bar of 25%. LAK's and HSE06's were 12% off. In amorphous InGaZnO₄, ZnGa₂O₄ and ZnAl₂O₄, seven separations of O 1s from a metal's line, less the same in that metal's own oxide, were 92% (0.23 eV) off in r²SCAN, which misses that bar, though the sources themselves scatter by 0.1 to 0.3 eV. The shifts of metal–metal bonds in GaSe and InSe had the right sign and were 33% too small, but are too few for a test. No shift at a vacancy or a hydride was checked.", "series": "XPS shifts: added H atoms in amorphous InGaZnO₄ (cooled at 270 K/ps)", "cell": {"name": "cell 6, site 118", "atoms_with_no_defect": "In24 Ga24 Zn24 O96", "side_Å": 12.91, "film's_density_g/cm³": 5.75}, "charge": "−1", "hydrogen_is": "a hydroxyl", "atoms_within_4_Å_of_the_defect_or_described_below,_by_their_numbers_in_this_cell,_xyz_in_Å": "H 168: 0.00 0.00 0.00; O 82: 0.21 -0.92 -0.20; O 138: 0.32 2.15 1.31; Zn 70: 0.48 -2.08 1.42; Zn 66: -0.99 -2.18 -1.30; O 118: -2.35 -0.06 1.51; Zn 61: -1.17 1.30 -2.23; O 114: -0.03 -0.03 -2.85; In 10: 1.50 -1.23 -2.13; O 147: -1.99 2.10 -0.70; O 90: 0.23 -0.97 3.05; In 17: -1.88 2.20 1.54; O 120: 3.03 -0.22 1.23; O 84: 2.94 0.22 -1.74; O 79: -0.39 -3.46 0.09; Ga 27: -1.56 -0.40 3.11; In 1: 0.97 1.35 3.11; Ga 40: 3.40 0.97 -0.13; O 75: 2.44 -2.66 -0.98; In 14: 2.10 3.12 0.40; O 112: -2.83 -2.03 -1.55", "about_this_form": ["Its H is bonded as at charge +1, and metals nearby trap the two further electrons. Except in Ga-rich films with no In, such forms nearly always lie over their site's form at +1 in HSE06, even with the Fermi level at the conduction edge.", "The film doesn't go back once this defect is undone, so its changes include a lasting rearrangement."], "atoms": [{"line": "O 1s of atom 82", "is": "a hydroxyl's O", "neighbours_(and_how_many_O_each_metal_has)": "Zn at 2.01 Å (4 O), Zn at 2.06 Å (4 O), In at 2.34 Å (6 O); H at 0.968 Å", "from_the_defect_Å": 0.97, "in_the_perfect_film": "Zn at 1.93 Å (4 O), Zn at 1.94 Å (3 O), Zn at 1.98 Å (4 O), In at 2.34 Å (6 O)", "moved_from_there_Å": 0.19, "initial-state_shift_in_r²SCAN_eV": 0.75, "of_which_the_change_from_the_perfect_film_eV": 0.8, "shift_with_the_hole_eV": {"r²SCAN": 1.44, "LAK": 1.57, "HSE06": 1.45}}, {"line": "In 3d of atom 14", "is": "a metal with a share of the trapped electrons", "neighbours": "O at 2.06, 2.15 and 2.23 Å; nearest metal Ga at 2.57 Å", "from_the_defect_Å": 3.79, "in_the_perfect_film": "O at 2.02, 2.03, 2.09, 2.22 and 2.32 Å; nearest metal Ga at 2.93 Å", "moved_from_there_Å": 0.98, "s_electrons_gained_in_r²SCAN": 0.17, "initial-state_shift_in_r²SCAN_eV": 0.17, "of_which_the_change_from_the_perfect_film_eV": 0.22, "shift_with_the_hole_eV": {"r²SCAN": -0.15, "LAK": -0.2, "HSE06": -0.18}}, {"line": "Ga 2p of atom 40", "is": "a metal with a share of the trapped electrons", "neighbours": "O at 1.84, 1.84 and 1.86 Å; nearest metal In at 2.57 Å", "from_the_defect_Å": 3.54, "in_the_perfect_film": "O at 1.82, 1.83, 1.89 and 1.89 Å; nearest metal In at 2.93 Å", "moved_from_there_Å": 0.56, "s_electrons_gained_in_r²SCAN": 0.07, "initial-state_shift_in_r²SCAN_eV": -0.28, "of_which_the_change_from_the_perfect_film_eV": -0.19, "shift_with_the_hole_eV": {"r²SCAN": -0.71, "LAK": -0.83, "HSE06": -0.77}}], "other_atoms_within_4_Å": {"columns": "the atom (and its neighbours), its distance from the defect in Å, its initial-state shift in r²SCAN, and the change in that from the perfect film, in eV", "rows": ["O 138 (In3, was In2Ga) 2.54 -0.26 -0.12", "Zn 70 (4 O) 2.56 0.04 0.23", "Zn 66 (4 O) 2.72 0.42 0.07", "O 118 (In2Ga) 2.79 0.06 -0.16", "Zn 61 (4 O, was 3 O) 2.83 0.22 -0.48", "O 114 (In2Zn) 2.85 -0.36 0.12", "In 10 (6 O) 2.88 -0.26 0.10", "O 147 (In3Zn) 2.98 0.03 -0.40", "O 90 (In2GaZn) 3.20 0.32 0.17", "In 17 (6 O, was 5 O) 3.28 0.32 -0.25", "O 120 (In2Ga, was In2GaZn) 3.28 -0.44 -0.37", "O 84 (InGa2) 3.42 -0.27 -0.07", "O 79 (In2Zn2, was In3Zn) 3.48 0.13 0.24", "Ga 27 (4 O) 3.50 0.32 -0.05", "In 1 (5 O, was 6 O) 3.53 0.28 0.09", "O 75 (In3Zn) 3.75 -0.19 -0.02", "O 112 (InGaZn2) 3.81 0.62 -0.23"]}, "initial-state_shifts_in_r²SCAN_of_the_cell's_95_O_other_than_a_hydroxyl's": {"mean_change_from_the_perfect_film_of_the_10_within_4_Å_eV": -0.08, "greatest_eV": {"here": 0.81, "at_the_same_sites_in_the_perfect_film": 0.85}, "number_over_+0.8_eV": {"here": 1, "at_the_same_sites_in_the_perfect_film": 1}}, "rough_addition_to_the_shifts_beside_the_defect_if_it_were_alone,_with_no_background_or_free_carriers,_as_a_point_charge_in_the_film's_calculated_static_permittivity_eV": -0.21, "mean_seconds_for_one_hole_on_16_vCPUs,_with_the_last_two_starting_from_r²SCAN's_orbitals": {"the start in PBEsol": 261, "r²SCAN": 401, "LAK": 561, "HSE06": 2580}, "run_times": ["r²SCAN ground state, with core levels and field gradients, in VASP, 2 runs (168 to 169 atoms): 670 to 755 s each on 16 vCPUs (AMD EPYC, Intel Xeon).", "single points with a core hole in r²SCAN, then LAK, then HSE06, in VASP, 3 runs (169 atoms): 3,513 to 4,380 s each on 16 vCPUs (AMD EPYC, Intel Xeon).", "LAK ground state, with core levels and field gradients, in VASP (169 atoms): 707 s on 16 vCPUs (Intel Xeon).", "HSE06 ground state, with core levels and field gradients, in VASP (169 atoms): 3,829 s on 16 vCPUs (AMD EPYC)."]}